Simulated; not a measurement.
{"formula": "Cs2ThAt6", "space_group": "Fm-3m", "property": "refractive index and optical absorption", "method": {"name": "r²SCAN+rVV10 by independent particles, moved to HSE06's gap, without excitons, local fields, phonons or spin–orbit coupling", "program": "dft", "known_error": "In our tests on 54 crystals with direct gaps over 1.2 eV, it missed the refractive index measured below the gap by 3% on average, while Abbe numbers were about a quarter too high, and absorption near the edge was often only half the measured."}, "notes": ["If p, d or f levels of At form a band edge, spin–orbit coupling mixes them, which can brighten a weak or forbidden transition, though not one that parity forbids.", "The onsets rest on HSE06's gap, which is too narrow in such halides, and leave out excitons, which lower a real edge and so take back part of that error. In our tests on five, that gap lay from 1.5 eV under the measured edge of absorption to 0.3 above it.", "The remaining notes are on the crystal's structure and ground state.", "Nearly all the compounds of At from which the hull is built are copies of like elements' compounds, so a missing competing phase is likelier than usual.", "Spin–orbit coupling, left out unless a result names it, is strong in At. In our r²SCAN tests it raised four astatides' formation energies by 0.2 eV per At atom, lowered KAtF₄'s by as much, and narrowed the astatides' gaps by up to 0.9 eV.", "The gap in r²SCAN+rVV10 is typically 20 to 30% too narrow, by our tests.", "With spin–orbit coupling a gap in r²SCAN+rVV10 is usually too narrow, so it needn't be nearer the real one than the gap without."], "caution": "Some of these results are doubtful; see the notes after them.", "structure": {"cell": {"a": 12.225}, "sites": [["Cs", "8c", 0.25, 0.25, 0.25], ["Th", "4a", 0, 0, 0], ["At", "24e", 0.2577, 0, 0]], "relaxed_in": "r²SCAN+rVV10", "starting_structure": "a guess, made by putting other elements into another crystal's structure, with its cell estimated from like compounds, by learned potentials and a fit to DFT's volumes"}, "values": {"refractive_index_at_long_wavelengths": 2.12, "electronic_permittivity": 4.5, "refractive_index_at_589_nm": 2.24, "abbe_number": 11, "onset_of_direct_absorption_at_1_per_μm_eV": 3.54, "onset_above_band_gap_eV": 0.22, "onset_of_direct_absorption_at_10_per_μm_eV": 3.69, "direct_absorption_at_589_nm_per_μm": 0, "efficiency_of_an_ideal_solar_cell_0.5_μm_thick_by_direct_absorption_percent": 1.2}, "ground_state": {"method": "r²SCAN+rVV10", "program": "dft", "energy_above_hull_meV_per_atom": 0, "magnetic_order": "none"}, "notes_on_the_results": {"notes": ["Every transition is moved up by 0.34 eV, which makes the least direct gap 3.32 eV, as in HSE06. That is also its band gap.", "The transition across r²SCAN+rVV10's least direct gap, at Γ, is forbidden or nearly so: its Kane energy 2|p|²/m is under 0.01 eV. The first transition at that point whose mean Kane energy is 1 eV or more lies 0.27 eV higher.", "Up to 10 eV, the mean ε₂, smoothed by 0.1 eV, has peaks of 7.4 at 4.0 eV and 6.5 at 6.5 eV.", "Spin–orbit coupling, which is left out, narrows the least direct gap by 0.64 eV, and may move the onsets by as much. The Abbe number would be lower, with the edge so near to blue light. A solar cell's efficiency could be far from this one."]}, "run_times": {"this_property": ["HSE06 single point with band energies (9 atoms, 3×3×3 k-mesh, bands at 3 k-points): 61 s on 16 vCPUs (Intel Xeon).", "r²SCAN+rVV10 single point with independent-particle optics, 2 runs (9 atoms, 4×4×4 k-mesh): 57 s (1 k-point for the optics, 40 empty bands) and 8.5 min (86 empty bands, k·p interpolation between the k-points) on 4 vCPUs (Intel Xeon).", "Together these used 54 vCPU-minutes."]}}